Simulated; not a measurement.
{"formula": "Ti2MoGe", "space_group": "P4/mmm", "property": "orbital make-up of the electronic states", "method": {"name": "r²SCAN, with Löwdin's projections of the states", "program": "our DFT code", "known_error": "In our tests on 61 crystals, our DFT code and VASP agreed within 0.05 eV on a centre and 1 point on a share nine times in ten, but another choice of orbitals often changes a share by 10 to 60% of itself, and typically moves a centre by 0.1 eV, or by 0.3 for an early metal's d and 0.7 for a metal's p."}, "notes": ["Our DFT code projects the states on free atoms' orbitals, made orthogonal by Löwdin's method, and our own script averages over energy, so counts and shares are approximate.", "A shell's centre is the mean energy of the middle 80% of its filled states, over all its element's atoms, and its marks are the means around their 10% and 90% points. Its count includes its share of the bonds, so a formally empty shell has one too.", "Energies are from the Fermi level, and states are counted down to −17 eV. A shell may have gaps between its marks, so its centre is a mean and needn't be a level. Weight in a distant band can pull a mark far out, and the centre too.", "Densities of states are of both spins, and are converged to about 5%, except beside narrow peaks and in dips. Those at the Fermi level are averaged over about 0.1 eV, so beside a steep edge they take in its tail.", "The rest of the states lies in shells that aren't named, such as most elements' outer s, or in no orbital, as between the atoms. Most metals' empty p shells aren't projected on, so their neighbours' counts and shares take in part of that weight."], "structure": {"cell": {"a": 4.254, "c": 3.4}, "sites": [["Ti", "2e", 0, 0.5, 0.5], ["Mo", "1a", 0, 0, 0], ["Ge", "1c", 0.5, 0.5, 0]], "relaxed_in": "r²SCAN", "starting_structure": "a calculated one from the Alexandria database"}, "values": {"filled_shells": {"Ti 3d": {"electrons_per_atom": 2.9, "centre_eV": -1.97, "lower_mark_eV": -4.5, "upper_mark_eV": -0.5}, "Mo 4d": {"electrons_per_atom": 5.5, "centre_eV": -2.11, "lower_mark_eV": -4.1, "upper_mark_eV": -0.9}, "Ge 4s": {"electrons_per_atom": 1.3, "centre_eV": -9.69, "lower_mark_eV": -10.6, "upper_mark_eV": -7.2}, "Ge 4p": {"electrons_per_atom": 3.2, "centre_eV": -3.69, "lower_mark_eV": -5.3, "upper_mark_eV": -1.6}}, "states_at_the_fermi_level_per_eV_per_atom": 0.41, "mean_states_per_eV_per_atom_in_ranges_from_the_fermi_level": {"−1.5 to 0 eV": 0.77, "−0.3 to 0 eV": 0.42, "0 to 0.3 eV": 0.54, "0 to 1.5 eV": 0.81}, "shares_at_the_fermi_level_percent": {"Ti 3d": 65, "Mo 4d": 22, "Ge 4p": 2, "the rest": 10}, "states_at_the_fermi_level_per_eV_per_atom_of_its_element": {"Ti 3d": 0.53, "Mo 4d": 0.37, "Ge 4s": 0.005, "Ge 4p": 0.028}}, "ground_state": {"method": "r²SCAN", "program": "our DFT code", "energy_above_hull_meV_per_atom": 70, "magnetic_order": "none"}, "notes_on_the_results": {"notes": ["Within 1.5 eV of the Fermi level the density of states, per eV and atom and averaged over about 0.1 eV, is highest (1.57) at the upper end of that range. Within 1.5 eV of the Fermi level it is lowest (0.38) at −0.05 eV."]}, "run_times": {"this_property": ["Our DFT code, r²SCAN single point with density of states (4 atoms, 704 k-points, 4,864-point k-mesh for the density of states): 28 s on 4 vCPUs (Intel Xeon)."]}}